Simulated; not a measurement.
{"formula": "Sr4Mn2O7", "space_group": "P2_1/c", "property": "magnetic ordering temperature, exchange couplings and magnons", "method": {"name": "r²SCAN linear response, with a classical Monte Carlo", "program": "The DFT code and UppASD 6.0.2"}, "notes": ["The spins are turned slightly, with all the electrons free to relax, and the energy is mapped on E = −Σ J e·e over pairs of unit vectors, so a positive J favours parallel spins.", "The magnons are from linear spin-wave theory without anisotropy.", "The response leaves out the U with which the crystal was relaxed.", "The Curie–Weiss temperature is much rougher than an ordering temperature, and can have the wrong sign where couplings compete.", "A coupling's neighbours are the number of such pairs that an atom of its first site has, on average.", "With the same couplings, quantum spins S would have mean-field and Curie–Weiss temperatures (S + 1)/S times as large as these classical ones.", "An element's sites are numbered as they come in the structure.", "The remaining notes are on the crystal's structure and ground state.", "In our tests on oxides, the gap in r²SCAN with a U missed measured ones by 0.5 eV on average, and was about as often too wide as too narrow.", "r²SCAN+U can choose the wrong magnetic order, or give one to a crystal that really has none."], "caution": "Some of these results are doubtful; see the notes after them.", "structure": {"cell": {"a": 6.836, "b": 5.463, "c": 10.727, "beta": 113.2}, "sites": [["Sr", "4e", 0.2937, 0.2263, 0.205], ["Sr", "4e", 0.2945, 0.7357, 0.4433], ["Mn", "4e", 0.0008, 0.2538, 0.8775], ["O", "2a", 0, 0, 0], ["O", "4e", 0.0025, 0.5247, 0.7734], ["O", "4e", 0.3105, 0.7243, 0.1899], ["O", "4e", 0.3118, 0.2354, 0.465]], "relaxed_in": "r²SCAN+U (U = 1.7 eV on Mn)", "starting_structure": "a guess, made by putting other elements into another crystal's structure, and relaxing or resizing it with learned potentials"}, "values": {"neel_temperature_K": 137, "mean_field_temperature_K": 348, "curie_weiss_temperature_K": -128, "model_keeps_the_order": true, "magnon_bandwidth_meV": 52, "fastest_magnon_speed_km_per_s": 15, "slowest_magnon_speed_km_per_s": 0.39, "mean_spins_with_what_they_induce_μB": {"Mn": 3.91}, "chief_couplings": [{"pair": "Mn–Mn", "distance_Å": 3.76, "neighbours": 1, "spins": "opposed", "J_meV": -30.9}, {"pair": "Mn–Mn", "distance_Å": 3.82, "neighbours": 1, "spins": "opposed", "J_meV": -30.7}, {"pair": "Mn–Mn", "distance_Å": 3.86, "neighbours": 2, "spins": "parallel", "J_meV": 13.8}, {"pair": "Mn–Mn", "distance_Å": 5.46, "neighbours": 2, "spins": "parallel", "J_meV": 0.6}, {"pair": "Mn–Mn", "distance_Å": 6.83, "neighbours": 1, "spins": "opposed", "J_meV": 0.09}, {"pair": "Mn–Mn", "distance_Å": 6.83, "neighbours": 2, "spins": "parallel", "J_meV": 0.03}, {"pair": "Mn–Mn", "distance_Å": 6.83, "neighbours": 2, "spins": "opposed", "J_meV": -0.03}, {"pair": "Mn–Mn", "distance_Å": 7.63, "neighbours": 2, "spins": "opposed", "J_meV": -1.8}, {"pair": "Mn–Mn", "distance_Å": 7.69, "neighbours": 2, "spins": "opposed", "J_meV": 2.5}]}, "ground_state": {"method": "r²SCAN+U", "program": "dft", "energy_above_hull_meV_per_atom": 0, "magnetic_order": "antiferromagnetic"}, "notes_on_the_results": {"notes": ["In this calculation it is an insulator. The moment on O2 (0.15 μB) counts as induced, and not as a spin. Induced moments are by Hirshfeld's partitioning.", "All of one atom's couplings add up to: Mn +90.0 meV. In such a sum each counts as positive where it favours this order. The model fades them out between 7 and 14 Å, and each sum is of the faded ones, though the chief couplings are given whole. In the model, parallel spins lie 62 meV per spin above this order, with the structure held.", "In the model this order is stable against every small turn, so no spiral, canting or other order lies lower.", "In one direction its order has next to no stiffness, since its layers or chains are hardly coupled or since couplings cancel, and a lone layer or chain of such spins never quite orders. So the Monte Carlo's figure is only an estimate: the temperature at which the order spreads across the finite sample that was simulated, or across one of its layers. Whether and where the real crystal orders would depend on its anisotropy and on quantum fluctuations, which are left out.", "The response is on a k-mesh of 64 points, with a smearing of 0.05 eV.", "For Cr, Mn, Fe and Ni, r²SCAN's couplings are usually too strong (judging by Alaei et al., arXiv:2504.15764). Classical spins order too low, which partly hides that in the temperature."]}, "run_times": {"this_property": ["r²SCAN single point (26 atoms, 50 k-points, spin-polarised, light settings): 33 s on 16 vCPUs (AMD EPYC).", "r²SCAN single point with exchange couplings (26 atoms, 64 k-points, spin-polarised): 8.2 min on 16 vCPUs (Intel Xeon).", "UppASD, classical Heisenberg Monte Carlo temperature scan with the model's ground state and spin waves (4 spins and 252 couplings per cell, supercells of some thousands of spins): 2.4 min on 2 vCPUs (AMD EPYC).", "Together these used 2.4 vCPU-hours."]}}